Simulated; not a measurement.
{"formula": "BaTeSe", "space_group": "C2", "property": "orbital make-up of the electronic states", "method": {"name": "r²SCAN+rVV10, with Löwdin's projections of the states", "program": "our DFT code", "known_error": "In our tests on 61 crystals, our DFT code and VASP agreed within 0.05 eV on a centre and 1 point on a share nine times in ten, but another choice of orbitals often changes a share by 10 to 60% of itself, and typically moves a centre by 0.1 eV, or by 0.3 for an early metal's d and 0.7 for a metal's p."}, "notes": ["Our DFT code projects the states on free atoms' orbitals, made orthogonal by Löwdin's method, and our own script averages over energy, so counts and shares are approximate.", "A shell's centre is the mean energy of the middle 80% of its filled states, over all its element's atoms, and its marks are the means around their 10% and 90% points. Its count includes its share of the bonds, so a formally empty shell has one too.", "Energies are from the valence-band top, and states are counted down to −17 eV. A shell may have gaps between its marks, so its centre is a mean and needn't be a level. Weight in a distant band can pull a mark far out, and the centre too.", "The shares of the highest filled and the lowest empty state are means over any states that are degenerate with them. Those within 0.3 eV can differ, since a flatter band nearby can outweigh that state.", "The rest of the states lies in shells that aren't named, such as most elements' outer s, or in no orbital, as between the atoms. Most metals' empty p shells aren't projected on, so their neighbours' counts and shares take in part of that weight.", "The empty d shell of Ba is projected on for the shares, and not for the counts.", "The d shell of Ba is wide enough to take in part of the neighbours' states, so its weight in the filled states can be too high.", "These states are calculated without spin–orbit coupling, which would split Ba 5p, Se 4p and Te 5p.", "The remaining notes are on the crystal's structure and ground state.", "Without spin–orbit coupling, a narrow gap in r²SCAN+rVV10 of a compound of Sb, Te, Hg or Tl can be too wide as well as too narrow."], "values": {"filled_shells": {"Ba 5p": {"electrons_per_atom": 6.0, "centre_eV": -12.7, "lower_mark_eV": -13.3, "upper_mark_eV": -11.9}, "Te 5s": {"electrons_per_atom": 1.9, "centre_eV": -10.21, "lower_mark_eV": -13.2, "upper_mark_eV": -8.2}, "Te 5p": {"electrons_per_atom": 4.7, "centre_eV": -1.78, "lower_mark_eV": -4.7, "upper_mark_eV": -0.4}, "Se 4p": {"electrons_per_atom": 4.9, "centre_eV": -1.98, "lower_mark_eV": -4.4, "upper_mark_eV": -0.5}}, "shares_within_0.3_eV_of_the_valence_band_top_percent": {"Te 5p": 50, "Se 4p": 38, "Ba 5d": 10, "the rest": 2}, "shares_within_0.3_eV_of_the_conduction_band_bottom_percent": {"Te 5p": 45, "Se 4p": 33, "Ba 5d": 9, "Te 5s": 4, "the rest": 10}, "shares_of_the_highest_filled_state_percent": {"Te 5p": 46, "Se 4p": 41, "Ba 5d": 11, "the rest": 1}, "shares_of_the_lowest_empty_state_percent": {"Te 5p": 43, "Se 4p": 30, "Ba 5d": 13, "Te 5s": 5, "the rest": 9}}, "structure": {"cell": {"a": 10.221, "b": 5.097, "c": 9.586, "beta": 117.81}, "sites": [["Ba", "2a", 0, 0, 0], ["Ba", "2b", 0, 0.2473, 0.5], ["Te", "4c", 0.1576, 0.4973, 0.279], ["Se", "4c", 0.1509, 0.7379, 0.7793]], "relaxed_in": "r²SCAN+rVV10", "starting_structure": "a calculated one from the Alexandria database"}, "ground_state": {"method": "r²SCAN+rVV10", "program": "our DFT code", "energy_above_hull_meV_per_atom": 101, "magnetic_order": "none"}, "notes_on_the_results": {"notes": ["The highest energy at which Ba 5p holds most of the states is −11.81 eV, and the next band begins 1.40 eV above that."]}, "run_times": {"this_property": ["Our DFT code, r²SCAN+rVV10 single point with density of states, 2 runs (6 atoms, 7×7×7 k-mesh, 13×13×13 k-mesh for the density of states): 71 to 75 s each on 16 vCPUs (AMD EPYC).", "Of these, the runs added for the analysis of the shells (methods run: r²SCAN+rVV10) used 20 vCPU-minutes.", "Of these, the runs added for the analysis of the band edges (methods run: r²SCAN+rVV10) used 19 vCPU-minutes.", "A calculation may also rest on runs that weren't added for it."]}}